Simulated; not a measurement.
{"formula": "BaMn2As2", "space_group": "I4/mmm", "property": "magnetocrystalline anisotropy and orbital moments", "method": {"name": "r²SCAN with spin–orbit coupling, in the projected form, by second variation", "program": "dft", "known_error": "On insulators with first-row d³ or high-spin d⁵ ions in our tests, it missed the measured anisotropy by up to 0.35 meV per magnetic atom. On eight of those in the DFT code, second variation missed by up to 0.13 meV, which was half of that crystal's measured value, and gave the wrong sign for one with a tiny anisotropy. r²SCAN has no unique form for spins that can tilt. On 60 random magnets with small cells, in the DFT code but with older PAW data and coarser k-meshes, the spin–orbit part in its multicollinear form, which we trust less, differed from the projected form's by a median of 21%, and had the other sign for 6. In the projected form, second variation came within 10% of self-consistent runs for 56 of the 58 of those that had both."}, "notes": ["In the calculated order, spins are opposed in all of the Mn–Mn pairs at 2.94 Å and in none at 4.16 Å. The real crystal's pattern can be another.", "The anisotropy is for 0 K, and includes the dipolar energy. We haven't tested the orbital moments against measurements.", "The remaining notes are on the crystal's structure and ground state.", "r²SCAN can choose the wrong magnetic order, or give one to a crystal that really has none."], "caution": "Some of these results are doubtful; see the notes after them.", "values": {"anisotropy_constant_MJ_per_m3": 0.41, "anisotropy_energy_meV_per_magnetic_atom": 0.15, "easy_axis": "c", "direction_is_clear_of_the_known_error": false, "orbital_moments_μB": {"spins along c": {"Mn": 0.017}, "spins along a": {"Mn": 0.014}}}, "structure": {"cell": {"a": 4.163, "c": 13.487}, "sites": [["Ba", "2a", 0, 0, 0], ["Mn", "4d", 0, 0.5, 0.25], ["As", "4e", 0, 0, 0.3593]], "relaxed_in": "r²SCAN", "starting_structure": "a calculated one from the Materials Project"}, "measured": ["The measured direction of the moments is along c, at 10 K, by neutron diffraction, on a powder (Singh et al., arXiv:0907.4094, 2009).", "A measured direction is that of the real order, which may not be the calculated one, and can change with temperature."], "ground_state": {"method": "r²SCAN", "program": "dft", "energy_above_hull_meV_per_atom": 0, "magnetic_order": "antiferromagnetic"}, "notes_on_the_results": {"notes": ["Spin–orbit coupling is added to the collinear state by second variation. In r²SCAN the spin moments within atomic spheres are Mn ±3.94 μB. Without spin–orbit coupling, and on a rough k-mesh, the gap is about 0.6 eV.", "The easy axis comes out as c. Spins at right angles to it, along a, cost 0.148 meV per magnetic atom more, so K = 0.41 MJ/m³, to within about 0.04 from the k-points and their smearing. In our tests on insulators semilocal functionals have missed by as much as this K, so which direction is easiest is in some doubt.", "In meV per magnetic atom, the energy along a less that along c is made of +0.079 from spin–orbit coupling in second variation and +0.069 from the dipolar fields between the atoms (without a sample's shape). Half the change in each element's spin–orbit energy is Ba −0.011, Mn +0.054, As +0.036. That splits what two elements cause together equally between them, and would add up to the first part if second order were exact.", "Orbital moments are means over a site's atoms, projected on orthogonalised (Löwdin) atomic orbitals, in second variation, and positive where parallel to the atom's spin.", "The dipolar part is summed over the spin density of the run without spin–orbit coupling. It leaves out each atom's field on itself, taking an atom to be all the points that lie nearest to it. With touching spheres as the atoms, it would be +0.072 meV per magnetic atom, in place of +0.069.", "In its projected form, r²SCAN sees the spin density only along the direction that is being tested, so a tilt of the spins away from that direction has no exchange field.", "The finest k-mesh has 1,176 points, with a smearing of 0.05 eV. The directions are compared by their free energies at that smearing. The PAW data and the cutoff, of 528 eV, are the defaults of the DFT code.", "The remaining notes are on the crystal's structure and ground state.", "Without a U, the gap in r²SCAN of a compound with moments on an open d shell can be several times too narrow."]}, "run_times": {"this_property": ["r²SCAN single point (5 atoms, 147 k-points, spin-polarised): 9 s on 4 vCPUs (Intel Xeon).", "NumPy and SciPy, dipolar sum over the spin density: 2 s on 4 vCPUs (Intel Xeon).", "r²SCAN single point with force-theorem magnetic anisotropy, continued from the converged state (5 atoms, 147 k-points, 1,176-point k-mesh for the non-self-consistent bands, spin-polarised): 59 s on 4 vCPUs (Intel Xeon).", "Together these used 4.7 vCPU-minutes."]}}